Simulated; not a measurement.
{"material": "amorphous Ge₂₀Si₂₀Te₆₀", "family": "selector and phase-change alloys", "design": {"base": "Te", "second": "Ge", "second_percent": 20, "third": "Si", "third_percent": 20, "fourth": null, "fourth_percent": 0}, "nominal_atomic_percent": {"Ge": 20.0, "Si": 20.0, "Te": 60.0}, "method": "One cell of this glass, which learned potentials quenched from the melt and DFT then relaxed. One cell's values scatter about the glass's. The melts were cooled under a load, which was chosen to bring six trial glasses near their measured densities. So fast a quench leaves more disorder than a real glass has, and the composition may really crystallise or unmix. VASP then calculated the cells in r²SCAN+rVV10 at one k-point, without spin. A cell counts as relaxed if no force is over 0.15 eV/Å. A learned potential proposes how the ions follow a strain or a field, and directions in which it slides are pinned. That can leave one cell's modulus a fifth too high. The moduli are Voigt's averages, an upper bound. Neighbours are counted within 0.4 Å of the sum of their covalent radii but not across four-membered rings, and their means are over the atoms. The mean bond length averages each kind of bond's median. The formation energy is from the elements' crystals and molecules, whose runs had their own cutoff and k-meshes, with no correction. The electrons' responses are plain r²SCAN's. The spectrum is of independent electrons on a finer mesh, with the empty bands raised by HSE06's shift. Tauc's line is fitted where α is 100,000 to 400,000 per cm. The index is at 1550 nm, from that spectrum alone. The index leaves out the defects' absorption, below the Tauc gap or under 0.25 eV in r²SCAN. A nearly gapless cell's index can be a fifth from the others'.", "check_against_measurements": {"summary": "Against measurements on chalcogenide films and glasses, this method's mean error, and its root-mean-square error in a change, were: density 3% low and 4% (32 cases, and 1 with no value); Young's modulus 14% low and 20% (32 cases); index 7% high and 11% (18 cases); dielectric constant κ 4% high and 24% (8 cases, and 2 with no value); Tauc gap 22% low and 29% (27 cases). Over amorphous materials of all sorts, they were 1% high and 2% for 50 bond lengths, and 1% high and 13% for 53 coordination numbers. Between like materials the Tauc gap did no better than predicting no change. There were too few cases to judge dielectric constant κ. No formation energy or thermal conductivity was compared.", "properties": {"density": {"bar": "met", "least_change_taken_as_resolved": "10%"}, "Young's modulus": {"bar": "missed, with an error in a change of 20%, against a bar of 13% and 44% for predicting no change", "least_change_taken_as_resolved": "22%"}, "refractive index": {"bar": "missed, with an error in a change of 11%, against a bar of 3.5% and 22% for predicting no change", "least_change_taken_as_resolved": "13%"}, "mean bond length": {"bar": "missed, with an error in a change of 2.7% among films, against a bar of 2% and 22% for predicting no change", "least_change_taken_as_resolved": "4%"}, "mean coordination number": {"bar": "missed, with an error in a change of 13% (15% among films), against a bar of 10% and 69% for predicting no change", "least_change_taken_as_resolved": "17%"}}, "failed": {"Tauc gap, between like materials": "an error in a change of 29%, against a bar of 9% and 24% for predicting no change"}}, "atoms_in_the_cell": {"Ge": 20, "Si": 20, "Te": 60}, "density_g_per_cm3": 4.687, "youngs_modulus_gpa": 19.582, "mean_coordination": 2.76, "mean_bond_length_angstrom": 2.573, "formation_energy_ev_per_atom": 0.038, "refractive_index": 3.462, "tauc_gap_ev": 0.866, "bulk_modulus_gpa": 14.611, "shear_modulus_gpa": 7.669, "hse06_gap_between_levels_at_gamma_ev": 0.362, "failures": ["It gave no response to a field. Its gap in r²SCAN is under 0.25 eV, which is too narrow for a finite field."], "structure_from_the_learned_potential": {"cubic_cell_side_angstrom": 15.121, "positions_angstrom": {"Ge": [[9.172, 4.476, 9.765], [0.132, 13.589, 0.687], [1.226, 14.676, 13.628], [4.39, 0.843, 4.864], [10.888, 7.536, 14.555], [5.36, 3.875, 10.379], [7.199, 7.633, 7.506], [2.883, 1.474, 6.764], [0.697, 6.968, 11.748], [0.831, 2.248, 5.67], [11.468, 11.984, 0.029], [2.535, 6.068, 4.2], [1.831, 3.688, 3.924], [11.603, 13.532, 2.055], [0.698, 9.35, 15.065], [0.8, 6.924, 2.639], [10.042, 9.937, 14.651], [14.095, 1.992, 13.11], [12.763, 12.081, 3.835], [13.055, 1.14, 6.637]], "Si": [[9.821, 14.458, 12.797], [10.102, 1.763, 3.575], [4.882, 6.392, 3.955], [12.654, 5.301, 11.335], [4.556, 1.244, 13.181], [14.058, 12.692, 9.065], [2.657, 2.592, 12.911], [4.235, 7.547, 0.695], [6.174, 11.424, 8.887], [9.902, 4.881, 2.433], [8.109, 2.453, 12.707], [12.005, 8.07, 3.131], [7.165, 11.545, 12.946], [4.059, 9.355, 2.269], [12.513, 11.069, 7.092], [7.653, 1.243, 10.706], [4.263, 13.158, 6.928], [4.06, 5.601, 7.413], [6.307, 10.236, 14.706], [1.004, 10.329, 11.762]], "Te": [[3.628, 13.484, 4.523], [2.087, 8.768, 10.198], [1.136, 2.06, 14.911], [3.796, 14.227, 14.177], [7.9, 13.614, 14.222], [1.699, 9.853, 2.818], [9.09, 5.819, 0.23], [11.474, 3.368, 10.165], [5.803, 4.844, 5.708], [13.421, 0.038, 9.032], [12.991, 7.193, 0.959], [9.196, 14.43, 10.35], [8.137, 9.907, 1.258], [11.02, 7.171, 11.941], [14.164, 9.07, 12.693], [1.123, 1.438, 11.278], [14.211, 3.442, 7.149], [14.038, 8.266, 4.634], [14.575, 0.224, 4.761], [5.312, 11.85, 11.262], [1.913, 6.708, 0.159], [11.737, 3.143, 2.25], [2.115, 6.97, 6.585], [9.084, 10.105, 12.2], [8.117, 9.866, 8.804], [9.561, 6.487, 8.264], [7.735, 2.643, 8.591], [8.082, 3.304, 3.35], [10.835, 10.266, 3.274], [14.978, 11.709, 6.958], [2.386, 10.955, 13.775], [2.552, 14.521, 8.254], [6.399, 2.253, 14.557], [9.324, 14.732, 2.509], [5.479, 5.565, 1.667], [3.409, 4.852, 12.26], [7.856, 4.865, 12.007], [3.564, 2.101, 2.747], [14.277, 6.216, 9.689], [5.555, 8.795, 4.248], [5.288, 6.728, 9.311], [12.045, 11.261, 9.575], [3.13, 3.482, 8.506], [0.647, 12.712, 10.959], [10.509, 1.588, 6.097], [4.021, 10.779, 7.699], [11.161, 12.82, 5.94], [5.328, 8.168, 13.644], [13.907, 11.305, 0.801], [4.832, 11.499, 1.214], [12.29, 8.573, 6.797], [13.829, 4.634, 13.446], [6.687, 13.608, 7.543], [10.241, 6.614, 4.223], [6.864, 0.865, 5.356], [10.278, 1.669, 13.713], [11.959, 13.152, 12.851], [15.023, 4.287, 2.386], [13.254, 0.152, 0.98], [5.167, 0.821, 10.754]]}}, "structure_relaxed_by_dft": {"cubic_cell_side_angstrom": 15.075, "positions_angstrom": {"Ge": [[9.107, 4.481, 9.74], [0.207, 13.54, 0.752], [1.211, 14.753, 13.664], [4.249, 0.903, 4.724], [10.987, 7.571, 14.417], [5.394, 3.871, 10.347], [7.18, 7.594, 7.42], [2.848, 1.496, 6.716], [0.873, 6.987, 11.745], [0.738, 2.269, 5.718], [11.356, 11.947, 0.113], [2.754, 5.83, 4.189], [1.62, 3.647, 3.875], [11.535, 13.484, 2.148], [0.524, 9.351, 14.862], [1.301, 6.843, 2.507], [9.978, 9.897, 14.554], [14.014, 1.978, 13.041], [12.663, 12.068, 3.951], [12.898, 1.173, 6.741]], "Si": [[9.793, 14.442, 12.794], [10.107, 1.762, 3.653], [5.062, 6.251, 3.895], [12.677, 5.246, 11.303], [4.478, 1.346, 13.189], [13.99, 12.727, 9.106], [2.576, 2.702, 12.909], [4.263, 7.408, 0.544], [6.199, 11.435, 8.814], [10.152, 4.838, 2.367], [8.035, 2.491, 12.692], [12.074, 8.18, 3.156], [7.124, 11.523, 12.889], [4.066, 9.163, 2.177], [12.372, 11.058, 7.227], [7.536, 1.211, 10.738], [4.251, 13.118, 6.835], [4.128, 5.482, 7.361], [6.264, 10.172, 14.613], [1.045, 10.345, 11.662]], "Te": [[3.543, 13.452, 4.455], [2.244, 8.725, 10.191], [1.01, 2.201, 14.903], [3.761, 14.308, 14.28], [7.907, 13.544, 14.232], [1.602, 9.534, 2.735], [9.48, 5.567, 0.071], [11.444, 3.374, 10.062], [5.923, 4.705, 5.687], [13.327, 0.113, 9.149], [13.114, 7.391, 0.947], [9.129, 14.394, 10.353], [8.058, 9.644, 1.207], [11.069, 7.17, 11.772], [14.111, 9.055, 12.504], [1.147, 1.43, 11.259], [13.981, 3.542, 7.026], [13.999, 8.406, 4.838], [14.376, 0.262, 4.828], [5.269, 11.703, 11.195], [1.929, 6.555, 15.034], [11.889, 2.966, 2.295], [2.202, 6.877, 6.499], [8.995, 10.04, 12.107], [8.11, 9.824, 8.672], [9.534, 6.398, 8.13], [7.587, 2.641, 8.618], [8.208, 3.402, 3.188], [10.757, 10.281, 3.238], [14.832, 11.676, 6.991], [2.335, 10.974, 13.739], [2.543, 14.457, 8.173], [6.342, 2.316, 14.554], [9.263, 14.677, 2.651], [5.598, 5.507, 1.55], [3.283, 4.968, 12.142], [7.79, 4.918, 11.981], [3.181, 1.965, 2.572], [14.562, 5.856, 9.78], [5.508, 8.719, 4.201], [5.374, 6.598, 9.285], [11.998, 11.295, 9.727], [3.149, 3.425, 8.516], [0.661, 12.727, 10.962], [10.371, 1.704, 6.198], [4.046, 10.737, 7.631], [11.006, 12.774, 6.046], [5.201, 8.194, 13.434], [13.853, 11.269, 0.894], [4.745, 11.382, 1.223], [12.193, 8.545, 6.881], [13.687, 4.6, 13.495], [6.676, 13.57, 7.453], [10.411, 6.554, 4.159], [6.741, 0.867, 5.006], [10.21, 1.717, 13.692], [11.961, 13.206, 12.917], [14.625, 4.879, 2.807], [13.275, 0.084, 1.085], [5.057, 0.752, 10.781]]}}, "run_times": ["melt and quench on a learned NEP in LAMMPS, and an anneal on PET-MAD-S 1.6, 6 runs (100 atoms): 660 to 720 s each on 4 vCPUs (Intel Xeon).", "r²SCAN+rVV10 relaxation in VASP, 6 runs (100 atoms): 423 to 1,564 s each on 16 vCPUs (AMD EPYC, Intel Xeon).", "r²SCAN response to a field in VASP, with no result: 110 s on 16 vCPUs (Intel Xeon).", "r²SCAN+rVV10 elastic constants in VASP, 6 runs (100 atoms): 769 to 1,277 s each on 16 vCPUs (AMD EPYC, Intel Xeon).", "HSE06 levels in VASP, 4 runs (100 atoms): 192 to 227 s each on 16 vCPUs (AMD EPYC, Intel Xeon).", "r²SCAN optical spectrum in VASP, 4 runs (100 atoms): 633 to 766 s each on 16 vCPUs (AMD EPYC, Intel Xeon).", "r²SCAN response to a field in VASP, 3 runs (100 atoms): 1,557 to 3,286 s each on 16 vCPUs (AMD EPYC, Intel Xeon).", "r²SCAN+rVV10 force constants in VASP, 3 runs (100 atoms): 621 to 805 s each on 16 vCPUs (AMD EPYC, Intel Xeon)."]}